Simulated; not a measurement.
{"formula": "K2Au3", "space_group": "Immm", "property": "optical response and colour of a metal", "method": {"name": "r²SCAN", "program": "dft", "known_error": "In our tests on 21 metals, its reflectance near 633 nm missed the measured one by 4 percentage points in the median, but by 19 to 28 in copper, TiN and AuAl₂, and in an earlier test by 38 in VN."}, "notes": ["The spectrum is that of independent particles, without local fields or spin–orbit coupling. The free electrons' damping isn't calculated, but taken as 0.1 eV. The transitions between bands are smeared by 0.1 eV, and their lifetimes, which would smooth peaks and dips, are left out.", "A reflectance is a flat surface's at normal incidence, and the colour is that of its mirror reflection in daylight. They and ε are means over polarisations. The film is free-standing and has that mean ε, and the sunlight is AM1.5G. The sphere is far smaller than the wavelength, and a value for a range is a mean over photon energy.", "r²SCAN puts the filled d bands of Au too high, so any transitions from them begin too low, in a true metal by some tenths of an eV.", "The lowest plasmon is taken as the first energy at which ε₁ rises through zero with an ε₂ under 2, or under 5 if that zero is sharp. The strongest peak of energy loss can lie far higher."], "structure": {"cell": {"a": 4.894, "b": 5.507, "c": 10.011}, "sites": [["K", "4i", 0, 0, 0.3047], ["Au", "2b", 0, 0.5, 0.5], ["Au", "4g", 0, 0.2541, 0]], "relaxed_in": "r²SCAN", "starting_structure": "a measured one from the Crystallography Open Database"}, "values": {"unscreened_plasma_energy_of_free_electrons_eV": 4.29, "least_unscreened_plasma_energy_over_polarisations_eV": 2.45, "polarisation_of_plasmon_and_onset": "along b", "lowest_plasmon_eV": 6.9, "interband_onset_eV": null, "reflectance_percent": {"450 nm": 47, "550 nm": 48, "633 nm": 41, "650 nm": 39}, "permittivity_at_633_nm": {"ε1": -0.25, "ε2": 14}, "interband_ε2": {"0.5 eV": 13, "0.75 eV": 3.7, "1 eV": 2.5, "1.25 eV": 10, "1.5 eV": 12, "2 eV": 14, "3 eV": 3.3, "5 eV": 3.2}, "plasmonic_quality_−ε1/ε2_at_633_nm": 0.02, "colour_CIELAB": {"L*": 74, "a*": -5, "b*": 0, "C*": 5}, "sunlight_absorbed_by_an_opaque_piece_percent": 53, "daylight_through_a_10_nm_film_percent": 41, "width_of_hyperbolic_range_eV": 0.62, "absorption_of_a_small_sphere_in_water_um2_per_um3": {"400 to 700 nm": 22, "700 to 1350 nm": 10}, "mean_interband_ε2_from_800_to_2500_nm": 7.0}, "ground_state": {"method": "r²SCAN", "program": "dft", "energy_above_hull_meV_per_atom": 0, "magnetic_order": "none"}, "notes_on_the_results": {"notes": ["The free electrons' plasma energy is 4.29 eV (4.8 along a, 5.1 along b and 2.5 along c). The plasmon is given for light polarised along b, where the crystal conducts best. That polarisation's ε₁ first rises through zero at 1.09 eV, but with an ε₂ of 7.5 that is too damped to count as a plasmon. The lowest zero that is sharp, or has little loss, is the plasmon at 6.90 eV. By axis, the lowest plasmons are: 6.16 eV (a zero at 1.13 eV is too damped) along a, 6.90 eV (a zero at 1.09 eV is too damped) along b and 1.19 eV along c.", "Up to 8 eV, the mean ε₂ of the transitions between bands has local peaks of 14 at 2.0 eV and 4.8 at 3.8 eV. For light polarised along b, the ε₂ of the transitions between bands is already over 1 at 0.3 eV, the lowest energy that is looked at, so no onset is given. A clear window, in which it stays under 1 just above the plasmon, is looked for only where the plasmon lies under 5 eV.", "At 633 nm, by axis, ε is −0.96 + 25i along a, −3.3 + 17i along b and 3.5 + 0.51i along c. Depending on the polarisation, it reflects 58% along a, 56% along b and 10% along c, a contrast of 48 points.", "Between 0.5 and 5 eV, a small sphere of it in water absorbs with its most prominent peak at 4.76 eV, where its cross-section for each volume is 92 μm² per μm³ and ε is −1.7 + 2.5i for the polarisation that absorbs most. The sphere's plasmon needs ε₁ near −3.5 and a small ε₂.", "From 2.30 eV to 2.92 eV the crystal is hyperbolic: ε₁ is negative for one polarisation and positive for another, and in both larger in size than ε₂. The loss matters least at 2.64 eV, where ε is −7.0 + 5.6i along a, −6.6 + 6.7i along b and 4.9 + 0.97i along c. Its lower end is set by the negative ε₁, and just beyond it ε is −12 + 12i along a. Its upper end is set by the negative ε₁, and just beyond it ε is −3.9 + 3.9i along a."]}, "run_times": {"this_property": ["r²SCAN single point with independent-particle optics (5 atoms, 432 k-points, 38 empty bands): 6.0 min on 4 vCPUs (AMD EPYC)."]}}